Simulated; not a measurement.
{"formula": "Zn2InSbO6", "space_group": "R3", "property": "second-order optical susceptibility", "method": {"name": "r²SCAN perturbation theory to third order, for the electrons at low frequency with the ions held", "program": "The DFT code, with our own scripts for the figures over directions", "known_error": "In our tests on 17 crystals with gaps over 1.5 eV in r²SCAN, a main entry was typically 15% from the one measured with infrared light and at worst 3 times it, in NaNO₂, and small entries were far rougher."}, "notes": ["The response has local fields but no excitons, and keeps r²SCAN's own gap, which is about 1.9 eV on its k-mesh, though a mesh can miss the band edges.", "d is half of χ⁽²⁾, in Voigt's notation with x along a and z along c. Symmetry, and Kleinman's at low frequency, gives the entries that aren't listed, and all change sign in the inverted crystal.", "A powder's d is Kurtz and Perry's root mean square over orientations, which ignores phase matching. The largest d is a size, without its sign.", "Miller's ratio is the powder's d over the cube of the mean linear susceptibility.", "r²SCAN can make the gap of an oxide of Zn far too narrow and the electrons' response too large, as in our tests it made ZnO's d₃₃ three times what Zu et al. (arXiv:2304.14532) measured.", "The values leave out spin–orbit coupling.", "The remaining notes are on the crystal's structure and ground state.", "The gap of an oxide of Zn, Cd, In or tetravalent Sn in r²SCAN is often half the real one."], "structure": {"cell": {"a": 5.281, "c": 14.074}, "sites": [["Zn", "3a", 0, 0, 0], ["Zn", "3a", 0, 0, 0.4951], ["In", "3a", 0, 0, 0.218], ["Sb", "3a", 0, 0, 0.7113], ["O", "9b", 0.0022, 0.7089, 0.6197], ["O", "9b", 0.0271, 0.339, 0.7808]], "relaxed_in": "r²SCAN", "starting_structure": "a calculated one, made by putting other elements into a structure from the Materials Project or the Crystallography Open Database and relaxing it with the learned potential PET-OMat"}, "values": {"powder_d_pm_per_V": 1.74, "largest_d_with_pump_and_harmonic_polarised_alike_pm_per_V": 2.64, "light_polarised_for_that_d": "at θ = 66° from z and φ = −6° from x", "d_pm_per_V": {"d11": 1.56, "d31": 1.4, "d22": 0.51, "d33": -0.45}, "refractive_indices_for_light_polarised": {"across c": 2.085, "along c": 2.05}, "miller_ratio_pm_per_V": 0.049}, "ground_state": {"method": "r²SCAN", "program": "dft", "energy_above_hull_meV_per_atom": 13, "magnetic_order": "none"}, "run_times": {"this_property": ["r²SCAN DFPT Raman tensors and χ⁽²⁾ with their ground state (10 atoms, 5×5×5 k-mesh, 6×6×6 k-mesh for the density and further k-points of its own for the field's response): 2.7 min on 16 vCPUs (Intel Xeon)."]}}